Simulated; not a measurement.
{"formula": "Zr2Ti3S2", "space_group": "C2/m", "property": "electric field gradients and quadrupole couplings", "method": {"name": "r²SCAN", "program": "dft", "known_error": "In our tests on 74 crystals, 83 quadrupole couplings of various elements lay typically 10% from the measured ones, and within 25% four times in five, though small ones can be far off."}, "notes": ["The gradients are for atoms at rest. Vzz is the tensor's principal value of largest size. A coupling is the size of eQVzz/h, for the isotope's tabulated quadrupole moment Q (Stone, IAEA, INDC(NDS)-0833, 2021). A site's number counts its element's sites in the structure's order."], "caution": "Some of these results are doubtful; see the notes after them.", "structure": {"cell": {"a": 9.779, "b": 3.515, "c": 7.286, "beta": 113.43}, "sites": [["Zr", "4i", 0.3646, 0, 0.2044], ["Ti", "2a", 0, 0, 0], ["Ti", "4i", 0.1278, 0, 0.4433], ["S", "4i", 0.3426, 0, 0.777]], "relaxed_in": "r²SCAN", "starting_structure": "a calculated one from the Alexandria database"}, "values": {"sites": {"Zr": {"Vzz_1e21_V_per_m2": -8.36, "asymmetry": 0.33, "isotope": "91Zr", "quadrupole_coupling_size_MHz": 35.6, "highest_NQR_line_MHz": 10.5}, "Ti1": {"Vzz_1e21_V_per_m2": -6.85, "asymmetry": 0.43, "Vzz_axis": "at 82° to its shortest bond (to S)", "isotope": "49Ti", "quadrupole_coupling_size_MHz": 40.9, "highest_NQR_line_MHz": 8.6}, "Ti2": {"Vzz_1e21_V_per_m2": -2.67, "asymmetry": 0.59, "Vzz_axis": "at 86° to its shortest bond (to S)", "isotope": "49Ti", "quadrupole_coupling_size_MHz": 15.9, "highest_NQR_line_MHz": 3.29}, "S": {"Vzz_1e21_V_per_m2": 1.94, "asymmetry": 0.64, "isotope": "33S", "quadrupole_coupling_size_MHz": 3.25, "highest_NQR_line_MHz": 1.73}}}, "ground_state": {"method": "r²SCAN", "program": "dft", "energy_above_hull_meV_per_atom": 67, "magnetic_order": "none"}, "notes_on_the_results": {"notes": ["At Zr and S, a coarser mesh of k-points may change the gradient by up to a quarter, or by 0.04 × 10²¹ V/m² where it is small."]}, "run_times": {"this_property": ["r²SCAN single point with electric field gradients, 2 runs (7 atoms): 22 s (1,728 k-points) and 31 s (3,888 k-points) on 16 vCPUs (Intel Xeon)."]}}